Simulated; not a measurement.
{"formula": "Tl", "space_group": "P6_3/mmc", "property": "electric field gradients and quadrupole couplings", "method": {"name": "r²SCAN", "program": "dft", "known_error": "In our tests on 74 crystals, 83 quadrupole couplings of various elements lay typically 10% from the measured ones, and within 25% four times in five, though small ones can be far off."}, "notes": ["The gradients are for atoms at rest. Vzz is the tensor's principal value of largest size.", "Spin–orbit coupling is left out, which can move the gradients at and beside Tl. In our tests it moved some heavy elements' by next to nothing, and Bi's in Bi₂Se₃ by over half.", "We haven't compared a gradient at Tl with measurement, so the known error doesn't cover it."], "caution": "The crystal's structure or ground state is in some doubt; see the notes after the results.", "structure": {"cell": {"a": 3.54, "c": 5.548}, "sites": [["Tl", "2c", "1/3", "2/3", 0.25]], "relaxed_in": "r²SCAN", "starting_structure": "a measured one from the Crystallography Open Database"}, "values": {"sites": {"Tl": {"Vzz_1e21_V_per_m2": -3.82, "asymmetry": 0.0, "Vzz_axis": "along c"}}}, "ground_state": {"method": "r²SCAN", "program": "dft", "energy_above_hull_meV_per_atom": 0, "magnetic_order": "none"}, "notes_on_the_results": {"notes": ["By Löwdin's projections, Tl's p orbital along the axis of Vzz holds 0.50 electrons, and the two across it 0.48 each on average. These counts move charge from anions to cations, so they compare only between sites with like neighbours, and to about 0.03 electron. In our tests an imbalance of under 0.2 electron followed the gradient poorly.", "The remaining notes are on the crystal's structure and ground state.", "Its volume ends 5% larger than in the measured structure from which it began, which is beyond the usual error."]}, "run_times": {"this_property": ["r²SCAN single point with electric field gradients, 2 runs (2 atoms): 10 s (7,935 k-points) and 20 s (20,480 k-points) on 4 vCPUs (AMD EPYC).", "r²SCAN single point (2 atoms, 4,332 k-points): 9 s on 4 vCPUs (AMD EPYC).", "Together these used 2.6 vCPU-minutes."]}}